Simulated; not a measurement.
{"formula": "VMoGaC", "space_group": "P-6m2", "property": "magnetic moments under pressure", "method": {"name": "r²SCAN, from cells of slightly less and more volume with the shape and atoms relaxed, at 0 K", "program": "dft", "known_error": "In our tests of r²SCAN on three strongly magnetic metals, the net moment's fall with pressure was within 12% of the measured one in two of them, but three times too small in YFe₂, and in 29 crystals whose d ln m/d ln V was 1 or more, another meta-GGA found no magnetic order in half, and typically differed by a factor of two in the rest."}, "caution": "The crystal's structure or ground state is in some doubt; see the notes after the results.", "values": {"log_moment_slope_with_log_volume": 6.33, "hydrostatic_bulk_modulus_GPa": 196}, "structure": {"cell": {"a": 2.991, "c": 12.908}, "sites": [["V", "2g", 0, 0, 0.3408], ["Mo", "2h", "1/3", "2/3", 0.1654], ["Ga", "1a", 0, 0, 0], ["Ga", "1d", "1/3", "2/3", 0.5], ["C", "2i", "2/3", "1/3", 0.2599]], "relaxed_in": "r²SCAN", "starting_structure": "a calculated one from the Open Quantum Materials Database"}, "ground_state": {"method": "r²SCAN", "program": "dft", "energy_above_hull_meV_per_atom": 34, "magnetic_order": "antiferromagnetic"}, "notes_on_the_results": {"notes": ["With 2% less and more volume (steps of 0.02 in ln V), and the shape and atoms relaxed, in the same magnetic order, the pressure changes by +4.12 and −3.73 GPa, which is a bulk modulus of 196 GPa. Each 1% of volume changes a by 0.35% and c by 0.30%.", "The integral of the spin density's size, which is 0.15 μB per atom, changes by −13.07% when squeezed and by +12.27% when stretched, so d ln m/d ln V is 6.33.", "The remaining notes are on the crystal's structure and ground state.", "DFT often gives a metal weak moments that the real one lacks, so this one's may not be real."]}, "run_times": {"this_property": ["r²SCAN relaxation in a fixed cell, 5 runs (8 atoms, 1,156 k-points, spin-polarised): from 15 s (3 steps) to 69 s (4 steps) on 16 vCPUs, summing to 3.0 min."]}}